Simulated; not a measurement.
{"formula": "ZrO2", "space_group": "P4_2/nmc", "property": "point defect", "of": {"defect": "interstitial C"}, "method": {"name": "HSE06 supercell at one k-point, with the atoms relaxed from where r²SCAN left them after a search in PBEsol, and corrected for its size, with r²SCAN's changes of energy in a larger supercell of 144 atoms", "program": "VASP 6.6.1, with our DFT code for the band gap and the permittivities, and pydefect 0.10.1 for the correction", "known_error": "This sort of defect wasn't checked systematically, but donors' levels deeper than 0.1 eV were 0.3 eV from measured ones on average, and anion vacancies' 0.5 eV; those tests had no larger supercell and no relaxation in the hybrid. This method failed a later check on impurities of many sorts, though it would have passed without the cases in Ge. It missed 11 of 52 measured levels, and we allowed at most a fifth. With each missed one put at a band edge, it was off by 17% of the gap on average, and a guess of mid-gap by 24%. That leaves out 54 more, which it hadn't settled or hadn't been run for. Of the 33 in hosts other than Ge it missed 2, and was off by 9%, against that guess's 24%."}, "notes": ["Charges from +4 to 0 were calculated, in a supercell of 60 atoms whose images lie 9.6 Å apart. There, at one mean-value k-point, away from Γ, VASP relaxed 19 defect structures with PBEsol, and then, with r²SCAN, the best at each charge that the defect held. A relaxation stops, often at its first step in the second functional, once it is predicted to gain under 4 meV more in the first or 8 meV in the second, and that gain is counted. One that runs out of steps may have up to 50 meV left. The size correction (after Kumagai and Oba) uses a static permittivity of 18 to 75 by axis.", "Only its likeliest places were calculated, so a lower one may have been missed. Only the nearest neighbours are listed, so longer bonds may be left out.", "The remaining notes are on the crystal's structure and ground state.", "The gap in r²SCAN is typically 20 to 30% too narrow, by our tests."], "caution": "Some of these results are doubtful; see the notes after them.", "structure": {"origin_choice": 2, "cell": {"a": 3.601, "c": 5.228}, "sites": [["Zr", "2a", 0.75, 0.25, 0.75], ["O", "4d", 0.25, 0.25, 0.0532]], "relaxed_in": "r²SCAN", "starting_structure": "a calculated one from the Materials Project"}, "values": {"host_band_gap_eV": 5.72, "stable_charges": [4, 2, 0], "further_charges_may_be_stable": true, "transition_levels": [{"charges": "+4/+2", "above_valence_band_eV": 3.69, "below_conduction_band_eV": 2.02}, {"charges": "+2/0", "above_valence_band_eV": 3.96, "below_conduction_band_eV": 1.75}]}, "ground_state": {"method": "r²SCAN", "program": "our DFT code", "energy_above_hull_meV_per_atom": 27, "magnetic_order": "none"}, "notes_on_the_results": {"notes": ["VASP then relaxed the perfect cell and five of the defect's structures in HSE06, on the same lattice. The perfect cell's atoms hardly moved. The valence-band top is the perfect cell's highest level, moved by r²SCAN's step from its k-point to the true top. The gap of 5.72 eV is HSE06's by our DFT code on r²SCAN's structure, plus the 0.01 eV by which relaxing widened it at the cell's k-point.", "With r²SCAN, VASP also relaxed the states that are stable or nearly so in a larger supercell, of 144 atoms whose images lie 12.7 Å apart, and corrected them likewise. That changed their energies by +0.06 eV at +4, −0.03 eV at +3, −0.20 eV at +2, −0.11 eV at +1 and −0.07 eV at 0. HSE06 wasn't run in that cell, and its energies at those charges are given the same changes. A still larger cell might move a level by up to as much again, either way.", "As the Fermi level rises through the gap, the defect's charge goes from +4 to +2, then 0. (+4/+2) lies 3.69 eV above the valence-band top and 2.02 eV below the conduction-band bottom. It takes more than one electron at once (negative U), and there the charge +3 lies 0.78 eV higher. (+2/0) lies 3.96 eV above the valence-band top and 1.75 eV below the conduction-band bottom. It takes more than one electron at once (negative U), and there the charge +1 lies 0.59 eV higher. No negative state was found to be stable in the gap.", "Counting from the valence-band top, the study from r²SCAN's energies, in HSE06's gap of 5.71 eV on r²SCAN's structure, has (+4/+2) at 3.54 eV; (+2/0) at 3.82 eV.", "At a charge of +2, it has 2 O at 1.29 Å. At a charge of 0, it has 2 O at 1.43 to 1.52 Å. At a charge of +4, it has 4 O at 1.39 Å.", "The defect's own relaxation in HSE06 gained 0.02 eV at +4, 0.02 eV at +3, 0.03 eV at +2, 0.01 eV at +1 and 0.03 eV at 0.", "No run was made at a negative charge, since the search stops where PBEsol shows no level of the defect's own for more electrons, so such a state isn't ruled out.", "HSE06 often makes so wide a gap too narrow, by a few tenths of an eV or, in the widest, by over 2 eV, so levels may lie further from one edge or both than is given, and one just inside the true gap may be missed.", "The functionals r²SCAN, HSE06 and DD-RSH-CAM agree that this defect can turn positive (a donor level), and that it is stable at a charge of +4, +2 and 0. A level counts here however deep it is, and needn't dope the crystal. Further charges may be stable in each. Of the levels that can be compared, (+4/+2) differs most: r²SCAN, HSE06 and DD-RSH-CAM put it 62%, 65% and 65% of the way up their gaps, and differ by 3% of the gap. These results aren't independent: each hybrid starts from r²SCAN's structures and spins and tries no other charge, and r²SCAN takes HSE06's band edges.", "Across a series of dopants between the atoms in this crystal, r²SCAN, HSE06 and DD-RSH-CAM mostly agree on the trend of the levels that all three give as values. Among 11 dopants, 33 pairs of those levels have the same charges and lie at least 5% of the gap apart in some functional, and all three put 28 of these pairs in the same order. That leaves out any level that one of them doesn't settle, on which they may agree less. On whether a dopant can turn positive, negative, both or neither anywhere in the gap, they agree for 10 of the 11 whose stable charges all three give.", "The remaining notes are on the crystal's structure and ground state.", "The crystal lies 27 meV per atom above another structure of this formula, a measured one (COD 2300296) in space group P2_1/c."]}, "run_times": {"this_property": ["Our DFT code, r²SCAN single point (6 atoms, 150 k-points): 6 s on 4 vCPUs (Intel Xeon).", "Our DFT code, HSE06 single point with band energies (6 atoms, 72 k-points, bands at 4 k-points): 11 s on 16 vCPUs (AMD EPYC).", "Our DFT code, r²SCAN single point with band energies (6 atoms, 256 k-points, bands at 4 k-points): 9 s on 4 vCPUs (Intel Xeon).", "Our DFT code, r²SCAN DFPT Γ-point phonons, permittivity and Born charges with their ground state (6 atoms, 150 k-points, further k-points of its own for the field's response): 19 s on 4 vCPUs (AMD EPYC).", "pydefect, finite-size charge corrections, 27 runs: 2 to 3 s each on 4 vCPUs, summing to 64 s.", "Its runs, timed or not, include those on the perfect crystal, and the semilocal search for the defect's structures."]}}